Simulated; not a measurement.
{"formula": "Mg3Ag12Al", "space_group": "P4/mmm", "property": "electric field gradients and quadrupole couplings", "method": {"name": "r²SCAN", "program": "dft", "known_error": "In our tests on 74 crystals, 83 quadrupole couplings of various elements lay typically 10% from the measured ones, and within 25% four times in five, though small ones can be far off."}, "notes": ["The gradients are for atoms at rest. Vzz is the tensor's principal value of largest size. A coupling is the size of eQVzz/h, for the isotope's tabulated quadrupole moment Q (Stone, IAEA, INDC(NDS)-0833, 2021). A site's number counts its element's sites in the structure's order."], "structure": {"cell": {"a": 4.123, "c": 16.256}, "sites": [["Mg", "1a", 0, 0, 0], ["Mg", "2g", 0, 0, 0.2522], ["Ag", "1c", 0.5, 0.5, 0], ["Ag", "1d", 0.5, 0.5, 0.5], ["Ag", "2h", 0.5, 0.5, 0.2524], ["Ag", "4i", 0, 0.5, 0.126], ["Ag", "4i", 0, 0.5, 0.3791], ["Al", "1b", 0, 0, 0.5]], "relaxed_in": "r²SCAN", "starting_structure": "a calculated one from the Alexandria database"}, "values": {"sites": {"Mg1": {"Vzz_1e21_V_per_m2": null}, "Mg2": {"Vzz_1e21_V_per_m2": 0.13, "asymmetry": 0.0, "isotope": "25Mg", "quadrupole_coupling_size_MHz": 0.607, "highest_NQR_line_MHz": 0.182}, "Ag1": {"Vzz_1e21_V_per_m2": -3.23, "asymmetry": 0.0}, "Ag2": {"Vzz_1e21_V_per_m2": -2.38, "asymmetry": 0.0}, "Ag3": {"Vzz_1e21_V_per_m2": -3.08, "asymmetry": 0.0}, "Ag4": {"Vzz_1e21_V_per_m2": -3.34, "asymmetry": 0.02}, "Ag5": {"Vzz_1e21_V_per_m2": -2.99, "asymmetry": 0.01}, "Al": {"Vzz_1e21_V_per_m2": -0.31, "asymmetry": 0.0, "Vzz_axis": "along c", "isotope": "27Al", "quadrupole_coupling_size_MHz": 1.09, "highest_NQR_line_MHz": 0.327}}}, "ground_state": {"method": "r²SCAN", "program": "dft", "energy_above_hull_meV_per_atom": 15, "magnetic_order": "none"}, "notes_on_the_results": {"notes": ["In 10²¹ V/m², Vzz comes out as under 0.005 in size at Mg1. That isn't given as a value, since it changes much with the k-points.", "By Löwdin's projections, Al's p orbital along the axis of Vzz holds 0.99 electrons, and the two across it 0.90 each on average. These counts move charge from anions to cations, so they compare only between sites with like neighbours, and to about 0.03 electron. In our tests an imbalance of under 0.2 electron followed the gradient poorly.", "At Mg2, Ag1, Ag2, Ag3, Ag4 and Ag5, a coarser mesh of k-points may change the gradient by up to a quarter, or by 0.04 × 10²¹ V/m² where it is small."]}, "run_times": {"this_property": ["r²SCAN single point with electric field gradients (16 atoms, 676 k-points): 14 s on 16 vCPUs (AMD EPYC).", "r²SCAN single point with electric field gradients (16 atoms, 324 k-points): 28 s on 4 vCPUs (Intel Xeon).", "r²SCAN single point (16 atoms, 768 k-points): 23 s on 16 vCPUs (AMD EPYC).", "Together these used 12 vCPU-minutes."]}}